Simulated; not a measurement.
{"defect": "a dangling bond on Ge, backed by two Ge and one O", "passivant": "Cl", "place": "0.2 Å into the Ge from interface 2, the lower (001) face of Ge under Al₂O₃", "stack": "Al₂O₃ on Ge(001)", "series": ["one dangling bond's passivants (at H114, a dangling bond on Ge, backed by two Ge and one O) in a stack of Al₂O₃ on Ge(001), by the passivant", "Cl on the dangling bonds in a stack of Al₂O₃ on Ge(001)"], "model": "The clean cell has 242 atoms and is 11.4 × 11.4 Å in the plane. It repeats 17 Å of Ge and 13 Å of amorphous Al₂O₃, with no vacuum. The cell is a periodic stack of 17 Å of Ge(001), at its own r²SCAN lattice in the plane, and 13 Å of amorphous Al₂O₃, of about 3.1 g/cm³. The channel's two faces have 25 Ge–O and 4 Ge–H bonds, and 2 Ge–Ge between their own atoms. The film has just enough oxygen to close every shell. The learned potentials NEP89 and PET-MAD melted the film and cooled it over about 140 ps, with restraints that kept the faces' chosen bonds, the layers and a small dipole, and kept it from crystallising. It was chosen from several such quenches for a clean gap and a weak field in the channel, in r²SCAN. r²SCAN made and undid 12 defects in it, to let it settle, and relaxed its atoms and its period. A real interface has many local structures, and this is only one model. ", "method": "Plane-wave PAW DFT in our DFT code, with waves that fade out about a cutoff of 510 eV and end at 561, the one k-point (¼, ¼, ¼) and 0.01 eV of Gaussian smearing. The meta-GGA r²SCAN and the screened hybrid HSE06 each relaxed all the atoms, at a fixed lattice. The learned potential PET-MAD, which knows no charge, relaxed 12 starts of the bare defect and 40 with the passivant, and proposed their forms. Rough neutral single points, and then the relaxed states' orbitals, suggested which charges could be stable with the Fermi level between about -1.6 and 2.5 eV on HSE06's scale below. No charge past ±4 was tried, nor past ±2 in a cell that differs from the clean one only by an O atom or an added H. r²SCAN relaxed the likeliest forms, and any that were built by rule, with the charge +1, 0 or −1 when bare and 0, −1 or −2 with the passivant. In each charge that the passivated one held, it also relaxed any new form among the lowest two that another learned potential found from those forms and 32 or more distortions. For the passivated defect that search had two rounds, whose starts and forms are counted together, repeats included. The second had more and other distortions, and handed up to twice as many forms to r²SCAN. HSE06 relaxed the lowest of them, and further starts. Each charge's lowest state was then solved again with a free spin and a search for lower electronic states. A charge counts only if it stays at the defect, and its periodic images are removed by this study's own solution of Komsa and Pasquarello's model for layered dielectrics. The single points are only of the charges that HSE06 holds. So small a cell can't show a shallow level. A layer's band edges are calculated apart, in the same functional on a k-mesh, and lined up by the potential at its inner atoms. They are the bulk material's, and lack a thin layer's confinement, though a monolayer's are those of the lone sheet. A crystal's have r²SCAN's shift from spin–orbit coupling, which nothing else has, and a glass's lie in the tails of its bands. No energy has vibrations or temperature.", "known_errors": "Against 10 measured activation energies of H₂'s reaction with dangling bonds and of the H's loss, with zero-point terms, HSE06 was 0.35 eV off on average (16% of their size). That missed our marks, but beat predicting no change between like cases. The others' mean misses were: HISS 0.36 eV (17%), r²SCAN 0.39 eV (18%). At the Si and Ge of a channel, its barriers counted from H₂ in the gas were on average 0.33 eV too low (21%), and its energies to free an H atom 0.48 eV too high (18%). Some of the measured barriers count from H₂ dissolved in the oxide, which could move that first error by 0.1 eV (6%) either way. Those are all in Si, SiGe, SiC or SiO₂, and no other material's, passivant's or step's energy was checked. r²SCAN's anharmonic X–H stretches were on average 2.6% from 12 measured ones, some of them on free surfaces. That failed our check, as it did no better between like cases than predicting no change. Against 10 measured levels of dangling bonds at Si and SiC under SiO₂, HSE06 was 0.58 eV off on average (28% of the gap). That failed our check, as it did no better between like cases than predicting no change. On Si its +1/0 levels were on average 0.31 eV too low (28%), and its 0/−1 levels 0.13 eV too high (12%). On SiC those of a C adatom over a second-layer C, which may not be the measured centre, were 2.01 eV too high (62%). Against 46 measured levels of main-group defects in bulk crystals, placed in the middle of such stacks' channels, HSE06 gave a value for 43, and was 0.13 eV off on average (7% of the gap). That missed our marks, but beat predicting no change between like cases. Against 24 measured levels of transition metals placed likewise, HSE06 was 0.18 eV off on average (13% of the gap). That passed our check. Against 9 measured levels in insulators, which are less surely assigned, HSE06 gave a value for 7, and was 0.54 eV off on average (8% of the insulator's calculated gap), mostly too low. That missed our marks, but beat predicting no change between like cases. Against 36 measured valence offsets at insulators, HSE06 was 0.73 eV off on average (36% of their size), mostly too low. That missed our marks, but beat predicting no change between like cases. HSE06's isotropic hyperfine couplings were a median of 22% from 9 measured ones. That missed our marks, but beat predicting no change between like cases. This stack's HSE06 barrier for holes from Ge into amorphous Al₂O₃, as a mean over its interfaces, is 0.90 eV (28%) under one laboratory's measurement. A 4×4 k-mesh moved r²SCAN's formation energies of seven defects by up to 0.03 eV (about 1%) in a stack on Si that is 12 Å wide, and a Si vacancy's by 0.18 eV (about 5%) in one of 11 Å. The search for forms had one round unless the method says two, and it can miss a lower one, above all in a glass. After one round, a harder search put some charge over 0.1 eV lower in r²SCAN in 18 of 70 random defects, by 0.55 eV on average (19% of those formation energies) and up to 1.3. After two, a third round did so in 8 of 50 others, by 0.47 eV on average (23% of those formation energies) and up to 1.0. A state with fewer than two unpaired electrons had our DFT code's light search for lower electronic states, and its standard one lowered none of 180 such states. In 139 defects, VASP's r²SCAN levels on the same structures differed by 0.02 eV on average (0.8% of the first layer's HSE06 gap). In 73 cases drawn at random, a wider search from another seed found a passivated form over 0.1 eV lower in r²SCAN for 21, by up to 3.44 eV (74% of its binding energy). In 69 cases, VASP's r²SCAN binding energy on the same structures differed by 0.03 eV on average (0.5%).", "notes": ["The stack was built round an H atom at this site, so a larger passivant may have less room than one that was there as the insulator grew.", "In each charge the search preferred forms in which the passivant stays as a cap on that atom. One with other bonds can be lower.", "With the passivant: The defect may have further levels in its own layer's wider gap, since a charge whose orbital lies in the bands of Ge can't be kept on it here.", "With the passivant: At a level outside the gap of Ge, one of the two charges would in time give its carrier to those bands. It stays at the defect here, since this thin cell's gap is wider or its own atoms hold it."], "conventions": "Edges, levels and orbitals count from each functional's own valence edge of Ge, where that layer comes nearest to the bare defect. A built-in field makes that edge vary with depth, which moves any energy that changes the charge. A binding energy is what it takes to remove the passivant, and a reaction energy is negative where passivation gives energy off. An energy at an edge or at mid-gap has the Fermi level there in Ge, and each defect in its lowest held charge. Atoms keep their numbers in the clean stack, added ones follow those, and z runs across the layers. Each near atom is at its periodic image nearest the defect, so a bond may cross the cell's edge. An IAO charge is an atom's charge in our DFT code's intrinsic atomic orbitals.", "band_edges_eV": {"HSE06": {"Ge": {"valence": 0.0, "conduction": 0.67}, "amorphous Al₂O₃": {"valence": -2.26, "conduction": 3.18}}, "HISS": {"Ge": {"valence": 0.0, "conduction": 0.93}, "amorphous Al₂O₃": {"valence": -2.7, "conduction": 3.81}}, "TASK": {"Ge": {"valence": 0.0, "conduction": 0.73}, "amorphous Al₂O₃": {"valence": -1.77, "conduction": 4.34}}, "r²SCAN": {"Ge": {"valence": 0.0, "conduction": 0.26}, "amorphous Al₂O₃": {"valence": -1.65, "conduction": 2.73}}, "G₀W₀ from HSE06, in the bulk crystal, on HSE06's scale, with no like correction to the defect's levels": {"known_error": "G₀W₀'s edges aren't shown to be better than the hybrids'.", "Ge": {"valence": -0.51, "conduction": 0.27}}}, "binding_energy_eV": {"against a free Cl atom": {"with both in charge 0": {"HSE06": 1.86, "HISS": 1.98, "r²SCAN": 2.05}, "with both in charge −1": {"HSE06": 1.12, "HISS": 1.2, "r²SCAN": 1.41}, "at the valence edge": {"HSE06": 1.5, "HISS": 1.48, "r²SCAN": 1.99}, "at mid-gap": {"HSE06": 1.68, "HISS": 1.95, "r²SCAN": 1.86}, "at the conduction edge": {"HSE06": 1.35, "HISS": 1.49, "r²SCAN": 1.73}}}, "reaction_energy_at_mid-gap_eV": {"exchanging atoms with Cl₂ molecules": {"HSE06": -0.37, "HISS": -0.74, "r²SCAN": -0.56}, "from HCl, giving off 1/2 H₂": {"HSE06": 0.61, "HISS": 0.28, "r²SCAN": 0.4}}, "effect on the gap of Ge": {"bare, it has a deep level in the gap; with the passivant, it is neutral across the gap": ["HSE06", "HISS", "TASK"], "bare, it has the charge −1 across the gap, as a fixed charge or an ionised acceptor; with the passivant, it is neutral across the gap": ["r²SCAN"]}, "lowest_held_charges_as_the_Fermi_level_rises_through_that_gap": {"bare": {"HSE06": ["+1", "−1"], "HISS": ["+1", "−1"], "TASK": ["+1", "−1"], "r²SCAN": ["−1"]}, "passivated": {"HSE06": ["0"], "HISS": ["0"], "TASK": ["0"], "r²SCAN": ["0"]}}, "charge_transition_levels_eV": {"bare": {"+1/0, which are never the lowest together in HSE06": {"HSE06": 0.36, "HISS": 0.5, "TASK": 0.18, "r²SCAN": 0.06}, "+1/−1": {"HSE06": 0.25, "HISS": 0.47, "TASK": 0.17, "r²SCAN": 0.0}, "0/−1, which are never the lowest together in HSE06": {"HSE06": 0.15, "HISS": 0.44, "TASK": 0.16, "r²SCAN": -0.06}}, "passivated": {"0/−1, which are never the lowest together in HSE06": {"HSE06": 0.9, "HISS": 1.21, "TASK": 0.92, "r²SCAN": 0.59}, "0/−2": {"HSE06": 0.77, "HISS": 1.09, "TASK": 0.87, "r²SCAN": 0.52}, "−1/−2, which are never the lowest together in HSE06": {"HSE06": 0.64, "HISS": 0.97, "TASK": 0.81, "r²SCAN": 0.45}}}, "agreement_of_the_functionals": {"spread_of_the_binding_energy_at_mid-gap": "0.27 eV, or 16% of HSE06's binding energy", "all_give_the_reaction_with_the_elements_one_sign": true}, "bare_at_mid-gap_in_HSE06": [{"charge": "−1", "net_spin_moment_mu_B": 0, "atoms": [{"atom": "Ge4", "bonds_angstrom": {"O110": 1.851, "Ge10": 2.644, "Ge15": 2.679}, "bond_angles_degrees": [82.4, 105.5, 106.0], "iao_charge": 0.53, "iao_charge_in_the_clean_stack": 0.64}], "largest_move_of_a_host_atom_angstrom": {"within 5 Å": 0.55, "beyond": 0.05}, "localised_orbitals": [{"eV": -0.26, "spin": "both", "filling": 1.0, "share_on_the_near_atoms": 0.52, "largest_shares": {"Ge4": 0.23, "Ge10": 0.1, "Ge15": 0.08, "O110": 0.04}}], "included_correction_for_periodic_images_eV": 0.02}], "passivated_in_HSE06": [{"charge": "0", "net_spin_moment_mu_B": 0, "atoms": [{"atom": "Cl243", "bonds_angstrom": {"Ge4": 2.171}, "iao_charge": -0.16}, {"atom": "Ge4", "bonds_angstrom": {"O110": 1.78, "Cl243": 2.171, "Ge10": 2.442, "Ge15": 2.483}, "bond_angles_degrees": [88.3, 89.2, 94.4, 107.1, 125.2, 155.3], "iao_charge": 0.76, "iao_charge_in_the_clean_stack": 0.64}], "new_bonds_angstrom": {"Ge4–Cl243": 2.17}, "largest_move_of_a_host_atom_angstrom": {"within 5 Å": 0.88, "beyond": 0.14}, "included_correction_for_periodic_images_eV": 0.0, "near_atoms_angstrom": {"Cl243": [-0.25, 0.57, -0.89], "Ge4": [0.25, -0.57, 0.89], "O110": [1.94, -0.02, 0.74], "Ge10": [-1.46, 0.48, 2.28], "O173": [-2.32, -1.68, -0.2], "Ge5": [2.83, 1.53, 0.97], "Ge1": [-2.67, 2.09, 0.78], "O111": [-3.28, 1.08, -0.48], "Ge15": [1.08, -2.55, 2.14], "O121": [-0.83, -2.05, -2.72], "O215": [2.2, -1.72, -2.36], "Al159": [-3.55, -0.62, -0.63], "O190": [0.91, 0.03, -3.63], "Al184": [-0.51, 1.11, -3.66], "O204": [-2.01, 0.27, -3.3], "O181": [-0.4, -3.82, -0.6], "Al195": [0.71, -1.71, -3.43], "O108": [-1.78, 3.47, -0.23], "O166": [-0.02, 2.63, -2.93]}}, {"charge": "−1", "net_spin_moment_mu_B": 1, "atoms": [{"atom": "Cl243", "bonds_angstrom": {"Ge4": 2.311}, "iao_charge": -0.24}, {"atom": "Ge4", "bonds_angstrom": {"O110": 1.823, "Cl243": 2.311, "Ge10": 2.516, "Ge15": 2.598}, "bond_angles_degrees": [85.1, 85.3, 85.4, 94.1, 117.1, 168.9], "iao_charge": 0.62, "iao_charge_in_the_clean_stack": 0.64}], "new_bonds_angstrom": {"Ge4–Cl243": 2.31}, "largest_move_of_a_host_atom_angstrom": {"within 5 Å": 0.79, "beyond": 0.11}, "hirshfeld_spins": {"Ge4": 0.32, "Ge15": 0.14, "Cl243": 0.09}, "hyperfine_couplings_MHz": [{"atom": "Ge4", "isotope": "Ge-73", "isotropic": -513.5, "principal_values": [-537.5, -503.5, -499.5]}, {"atom": "Ge15", "isotope": "Ge-73", "isotropic": -148.1, "principal_values": [-159.1, -143.0, -142.2]}, {"atom": "Cl243", "isotope": "Cl-35", "isotropic": 20.5, "principal_values": [1.8, 2.2, 57.6]}, {"atom": "Ge23", "isotope": "Ge-73", "isotropic": -18.3, "principal_values": [-21.0, -17.4, -16.4]}], "localised_orbitals": [{"eV": 0.35, "spin": "up", "filling": 1.0, "share_on_the_near_atoms": 0.59, "largest_shares": {"Ge4": 0.23, "Ge15": 0.15, "Cl243": 0.08, "Ge20": 0.04}}], "included_correction_for_periodic_images_eV": 0.05}, {"charge": "−2", "net_spin_moment_mu_B": 0, "atoms": [{"atom": "Cl243", "bonds_angstrom": {"Ge4": 2.418}, "iao_charge": -0.29}, {"atom": "Ge4", "bonds_angstrom": {"O110": 1.845, "Cl243": 2.418, "Ge10": 2.684, "Ge15": 2.762}, "bond_angles_degrees": [76.7, 78.4, 81.8, 85.8, 111.3, 145.8], "iao_charge": 0.55, "iao_charge_in_the_clean_stack": 0.64}], "new_bonds_angstrom": {"Ge4–Cl243": 2.42}, "largest_move_of_a_host_atom_angstrom": {"within 5 Å": 0.71, "beyond": 0.14}, "localised_orbitals": [{"eV": 0.15, "spin": "both", "filling": 1.0, "share_on_the_near_atoms": 0.52, "largest_shares": {"Ge4": 0.18, "Ge10": 0.13, "O110": 0.04, "Ge14": 0.03}}], "included_correction_for_periodic_images_eV": 0.12}], "higher_forms_with_the_passivant": {"charge 0": {"HSE06": [{"eV_higher": 0.16, "net_spin_moment_mu_B": 0, "new_bonds_angstrom": {"Ge4–Cl243": 2.17, "Ge15–O181": 1.95}, "broken_bonds_angstrom": {"Ge15–Ge23": 3.36}}], "r²SCAN": [{"eV_higher": 0.16, "net_spin_moment_mu_B": 0, "new_bonds_angstrom": {"Ge4–Cl243": 2.18, "Ge15–O181": 1.95}, "broken_bonds_angstrom": {"Ge15–Ge23": 3.37}}, {"eV_higher": 0.78, "net_spin_moment_mu_B": 0, "new_bonds_angstrom": {"Ge4–Cl243": 2.16, "O121–Al184": 2.04, "O121–Al185": 2.24, "Al154–O187": 1.97, "O163–Al184": 1.96, "O166–Al183": 1.73}, "broken_bonds_angstrom": {"O121–Al218": 3.41, "O137–Al183": 2.84, "O166–Al184": 3.6, "O187–Al241": 2.54}}]}}, "run_times": ["r²SCAN relaxation in our DFT code, 22 runs (241 to 242 atoms): 102 to 952 s each on 16 vCPUs (AMD EPYC, Intel Xeon).", "search of the defect's forms with the learned potential PET-MAD, 3 runs (241 to 242 atoms): 185 to 341 s each on 16 vCPUs (AMD EPYC).", "r²SCAN single point with a search for lower states in our DFT code, 7 runs (241 to 242 atoms): 150 to 426 s each on 16 vCPUs (AMD EPYC, Intel Xeon).", "r²SCAN rough single points on the proposed forms in our DFT code, 5 runs (241 to 242 atoms): 38 to 132 s each on 16 vCPUs (AMD EPYC, Intel Xeon).", "HSE06 relaxation in our DFT code, 5 runs (242 atoms): 231 to 3,681 s each on 32 vCPUs (AMD EPYC, Intel Xeon).", "HSE06 single point with a search for lower states in our DFT code, 2 runs (241 to 242 atoms): 51 to 54 s each on one H100.", "HSE06 relaxation in our DFT code, 2 runs (241 atoms): 20 to 24 s each on one H100.", "HSE06 relaxation in our DFT code (241 atoms): 26 s on one H200.", "HSE06 single point with a search for lower states in our DFT code, 2 runs (241 atoms): 44 to 53 s each on one H200.", "HISS single point with a search for lower states in our DFT code (241 atoms): 62 s on one H100.", "HISS single point with a search for lower states in our DFT code, 3 runs (241 to 242 atoms): 58 to 83 s each on one H200.", "TASK single point with a search for lower states in our DFT code, 7 runs (241 to 242 atoms): 160 to 751 s each on 16 vCPUs (AMD EPYC, Intel Xeon).", "relaxations with a learned potential, and not DFT, 4 runs (242 atoms): 6 to 14 s each on one shared H100.", "r²SCAN relaxation in our DFT code, 2 runs (242 atoms): 19 to 20 s each on one H100.", "HSE06 single point with a search for lower states in our DFT code, 3 runs (242 atoms): 913 to 3,077 s each on 32 vCPUs (AMD EPYC, Intel Xeon).", "HISS single point with a search for lower states in our DFT code, 3 runs (242 atoms): 796 to 1,846 s each on 32 vCPUs (AMD EPYC, Intel Xeon)."]}